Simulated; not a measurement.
{"formula": "LaMo2O7F", "space_group": "P2/c", "property": "dielectric response", "method": {"name": "r²SCAN perturbation theory, at 0 K", "program": "dft", "known_error": "In our tests against measurements, in r²SCAN, electronic permittivities under 5, in transition metals' compounds, were typically 10% off (4 crystals), and static ones under 20 were 4% off (85, mostly measured at room temperature)."}, "notes": ["The indices and the reflectance, at normal incidence, hold well below the gap and above the vibrations, and the polarisability is by Clausius and Mossotti's relation. A single permittivity is a mean over directions, and the single index and the reflectance follow from the mean electronic permittivity. The principal indices are listed lowest first, and the birefringence is their spread.", "Tensors have x along a and y in the plane of a and b, and a Born tensor is that of the atom at its site's listed position, with a row for each direction of the field. An element's sites are numbered in the structure's order.", "The listed frequencies are harmonic, at Γ and transverse, with each degenerate set given once. Stability away from Γ wasn't calculated.", "The remaining notes are on the crystal's structure and ground state.", "In a wide-gap oxide of Ti, V, Nb, Ta, Mo or W, the gap in r²SCAN is typically 0 to 15% below the measured edge of absorption, by our tests."], "structure": {"cell": {"a": 4.573, "b": 6.913, "c": 11.458, "beta": 90.78}, "sites": [["La", "2e", 0, 0.1849, 0.25], ["Mo", "4g", 0.1067, 0.3465, 0.5965], ["O", "2e", 0, 0.5562, 0.25], ["O", "4g", 0.0033, 0.3578, 0.4375], ["O", "4g", 0.0199, 0.106, 0.6252], ["O", "4g", 0.4774, 0.3561, 0.6002], ["F", "2f", 0.5, 0.1943, 0.25]], "relaxed_in": "r²SCAN", "starting_structure": "a guess, made by putting other elements into another crystal's structure, and relaxing or resizing it with learned potentials"}, "values": {"static_permittivity": 14.5, "electronic_permittivity": 3.52, "ionic_permittivity": 11.0, "refractive_index": 1.88, "principal_refractive_indices": [1.754, 1.855, 2.009], "birefringence": 0.256, "reflectance_below_the_gap": 0.093, "electronic_polarisability_Å3_per_formula_unit": 19.7, "static_permittivity_tensor": [[6.77, 0, -0.17], [0, 14.3, 0], [-0.17, 0, 22.6]], "electronic_permittivity_tensor": [[3.08, 0, -0.02], [0, 3.44, 0], [-0.02, 0, 4.04]], "born_charges_e": [{"site": "La", "mean": 4.77, "tensor": [[4.08, 0, -0.03], [0, 5.6, 0], [-0.07, 0, 4.62]]}, {"site": "Mo", "mean": 5.17, "tensor": [[4.17, 0.15, -0.09], [0.33, 4.43, -0.4], [-0.12, -0.92, 6.91]]}, {"site": "O1", "mean": -2.66, "tensor": [[-0.98, 0, 0.74], [0, -1.7, 0], [1.3, 0, -5.3]]}, {"site": "O2", "mean": -2.36, "tensor": [[-0.83, 0.2, -0.42], [0.34, -2.05, -0.06], [-0.8, 0.43, -4.2]]}, {"site": "O3", "mean": -1.86, "tensor": [[-0.69, -0.55, 0.19], [-0.61, -3.5, 0.89], [0.32, 1.11, -1.39]]}, {"site": "O4", "mean": -1.26, "tensor": [[-2.76, -0.14, -0.02], [-0.26, -0.42, -0.03], [-0.01, 0.03, -0.61]]}, {"site": "F", "mean": -1.47, "tensor": [[-2.87, 0, -0.02], [0, -0.81, 0], [-0.01, 0, -0.71]]}], "infrared_active_frequencies_cm-1": [48, 51, 58, 63, 107, 130, 143, 173, 175, 188, 207, 226, 237, 293, 303, 335, 339, 346, 355, 388, 406, 418, 490, 527, 744, 802, 866, 881, 953, 956], "permittivity_that_each_adds": [0.67, 1.22, 1.12, 0.52, 0.22, 0.53, 0.36, 0.74, 2.16, 0.22, 0.01, 0.35, 0.04, 0.07, 0.14, 0.04, 0.0, 0.01, 0.13, 0.29, 0.13, 0.02, 0.31, 1.33, 0.03, 0.0, 0.1, 0.18, 0.07, 0.01], "other_optical_frequencies_cm-1": [34, 57, 58, 71, 75, 103, 107, 123, 161, 161, 182, 188, 213, 213, 229, 277, 293, 293, 334, 354, 366, 374, 388, 421, 484, 498, 684, 709, 718, 889, 898, 964, 967], "highest_polar_longitudinal_frequency_cm-1": 1001}, "ground_state": {"method": "r²SCAN", "program": "dft", "energy_above_hull_meV_per_atom": 30, "magnetic_order": "none"}, "notes_on_the_results": {"notes": ["Of the 11.0 that the ions add to the mean permittivity, 2.16 comes from the vibration at 175 cm⁻¹ (kinetic energy 85% O and 13% La), 1.33 from that at 527 cm⁻¹ (82% O and 17% Mo) and 1.22 from that at 51 cm⁻¹ (93% F). The lowest vibration that adds 0.1 or more is at 48 cm⁻¹ (58% La, 22% Mo and 11% O), and adds 0.67. The polar vibrations' mean frequency, weighted by what each adds and taken over inverse squares, is 88 cm⁻¹.", "The lowest optical vibration's kinetic energy is 87% La and 11% F, and the highest one's 89% O and 11% Mo.", "The structure's symmetry forbids piezoelectricity."]}, "run_times": {"this_property": ["r²SCAN DFPT Γ-point phonons, permittivity and Born charges with their ground state (22 atoms, 30 k-points, further k-points of its own for the field's response): 42 s on 16 vCPUs (AMD EPYC)."]}}